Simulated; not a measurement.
{"formula": "Cr2O3", "space_group": "R-3c", "property": "the paramagnet's gap, local moments and mass enhancement, from its d electrons' repulsion", "method": {"name": "DFT+DMFT, starting from the crystal as relaxed in r²SCAN+U (U = 1 eV on Cr)", "program": "w2dynamics 1.1.5; Quantum ESPRESSO 7.5; TRIQS 4.0.2", "settings": {"double_counting": "following", "kelvin": 600, "anion_u": true}, "run_in": "r²SCAN+DMFT at 600 K", "by_quantity": ["band gap: r²SCAN+DMFT at 600 K, paramagnetic"], "in_general": "Dynamical mean-field theory solves open d shells' density–density repulsion by quantum Monte Carlo, without magnetic order, spin–orbit coupling or correlations between atoms. It starts from DFT, with a fixed U lowering anions' p levels. U is from linear response (±0.5 eV), and J 70% of the atom's. Gaps are mostly within 1 eV of measurement (Fe₂O₃'s is nearly doubled), γ within about threefold. Some Mott insulators stay metallic. Its bands are r²SCAN's, or PBEsol's if that loop fails, lets a d count run away or loses a high spin. In our tests, whose pseudopotentials kept their model core charges, its gaps on r²SCAN's and PBEsol's bands differed by up to about 0.8 eV, either way. On r²SCAN's bands with those pseudopotentials, over a third of the high-spin oxides of Mn, Fe and Co didn't settle, and so got no values. On PBEsol's, the fluoride MnF₂'s gap is 2 to 4 eV too narrow. Quantum ESPRESSO gives the bands and U. TRIQS gives the orbitals and lattice sums, and w2dynamics the Monte Carlo, which TRIQS repeats. Our own scripts run the loop, fit the self-energy, and derive gaps, masses and γ.", "caveats": ["A broad band may give none, though it holds many states. The gap is found from a self-energy that is continued from imaginary frequencies, so gaps that differ by under about 0.4 eV may differ only by noise.", "Hund's coupling, the double counting and the use of a U on anions were chosen here to suit measured gaps, masses and heat capacities, perhaps including this crystal's."]}, "values": {"paramagnet's_state_by_DMFT_(insulator_semimetal_bad_metal_damped_metal_or_Fermi_liquid)": "insulator", "paramagnet's_gap_by_DMFT_in_eV": 2.8, "magnetic_ions'_share_of_the_states_at_the_poorer_edge_of_the_gap_by_DMFT_taken_as_0_if_there_is_no_gap_or_a_wide_band_sets_it_in_%": 82, "mass_enhancement_by_DMFT": null, "electronic_heat_capacity_coefficient_γ_by_DMFT_per_formula_unit_in_mJ/(mol_K²)": null, "paramagnet's_largest_lasting_local_moment_along_one_axis_by_DMFT_in_μB": 2.9, "largest_instantaneous_local_moment_along_one_axis_by_DMFT_in_μB": 3.03}, "structure": {"cell": {"a": 4.966, "c": 13.635}, "sites": [["Cr", "12c", 0, 0, 0.1525], ["O", "18e", 0.3057, 0, 0.25]], "relaxed_in": "r²SCAN+U (U = 1 eV on Cr)", "starting_structure": "a measured one from the Crystallography Open Database"}, "notes_on_the_results": {"notes": ["DFT+DMFT of the paramagnet at 600 K, by w2dynamics and TRIQS on Quantum ESPRESSO's r²SCAN bands without spin (with a GGA's pseudopotentials, remade without their model core charges). The p levels are lowered by a fixed U, from linear response in other compounds: 8 eV on O. The d shells have U from linear response in PBEsol and J at 70% of the free atom's: 5.6 and 0.70 eV for Cr.", "The paramagnet is an insulator, with a gap of 2.8 eV, where the bands have none. In their nearest 0.5 eV, the main bodies of states are 82% Cr d on the filled side and 96% Cr d on the empty one. Most estimates of the gap, from different parts of the samples, lie between 2.6 and 3.0 eV.", "Cr's d shell holds 3.82 electrons with its share of the bonds (4.09 in the bands), and that number fluctuates by ±0.75. Electrons in each orbital, lowest level first (x lies along a, and z at right angles to a and b): t₂g 1.05 × 2; t₂g (dz²) 1.05; eg 0.34 × 2.", "Cr's moment is 3.03 μB at any instant, as a root mean square along one axis, and 2.90 μB of that lasts rather than being screened. Its d states peak at about −1.8, +2.1 and +3.9 eV from the middle of the gap. Peaks that lie over 1 eV away are rough, and may merge. A broad band may give none, though it holds many states. The gap is found from a self-energy that is continued from imaginary frequencies, so gaps that differ by under about 0.4 eV may differ only by noise."]}, "run_times": {"this_calculation": ["Quantum ESPRESSO, DFPT@PBEsol linear-response Hubbard U with its ground state (10 atoms, 1 perturbed atom, coarse k- and q-meshes): 7.8 min on 16 vCPUs (AMD EPYC)."]}}